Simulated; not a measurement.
{"formula": "CsRbAuCl", "space_group": "R3m", "property": "relaxed structure and formation energy", "method": {"name": "r²SCAN+rVV10", "program": "our DFT code"}, "notes": ["A learned potential took the relaxation's first steps, and DFT finished it. No distortion of lower symmetry was looked for, except any that an order of spins or orbitals brings, so the crystal may be unstable against one.", "The values with spin–orbit coupling rest on a further run, with no atom moved. All the others leave it out. In our tests on six compounds, our DFT code and VASP differed by 0.01 eV per atom on average in the coupling's effect on the formation energy.", "The hull is built from a list of measured and predicted phases of these elements, in the same method. Most of those were relaxed by a learned potential and then loosely by DFT, which in a few left the potential's cell as it was.", "In our tests the cohesive energies of 22 transition metals missed by 0.4 eV per atom on average, and a compound carries its elements' errors in proportion.", "The formation energy is relative to bcc Cs, bcc Rb, fcc Au and Cl₂ molecules.", "Our list of phases has no other structure of this formula, so none was compared.", "In our tests on compounds of Rh, Ir, Pd, Pt or Au with oxygen or a halogen, the gap in r²SCAN+rVV10 was typically 30 to 50% narrower than HSE06's, which may itself be too wide."], "values": {"formation_energy_eV_per_atom": -1.229, "energy_above_hull_meV_per_atom": 73, "cohesive_energy_eV_per_atom": 2.91, "band_gap_eV": 3.06, "gap_is_direct": false, "least_direct_gap_eV": 3.35, "density_g_per_cm3": 4.64, "volume_Å3_per_atom": 40.35, "magnetic_order": "none", "formation_energy_with_spin_orbit_eV_per_atom": -1.195, "band_gap_with_spin_orbit_eV": 3.01, "least_direct_gap_with_spin_orbit_eV": 3.27, "dimensions_of_bonding": 3, "is_polar": true, "nearest_neighbours_Å": {"Rb–Cl": 3.29, "Rb–Au": 3.44, "Cs–Cl": 3.45}, "neighbours": {"Cs": "3 Cl at 3.45 Å and 3 Au at 3.54 Å", "Rb": "3 Cl at 3.29 Å and 3 Au at 3.44 Å", "Au": "3 Rb at 3.44 Å and 3 Cs at 3.54 Å", "Cl": "3 Rb at 3.29 Å and 3 Cs at 3.45 Å [ClRb₃Cs₃ octahedron]"}, "lowest_mixture_of_other_formulas": [{"formula": "Cs3Rb2Au4", "space_group": "P2_1/c", "share_of_atoms": 0.321, "formation_energy_eV_per_atom": -0.285, "structure_is_from": "our own calculations"}, {"formula": "CsCl", "space_group": "Pm-3m", "share_of_atoms": 0.286, "formation_energy_eV_per_atom": -2.341, "structure_is_from": "the Materials Project"}, {"formula": "RbCl", "space_group": "Pm-3m", "share_of_atoms": 0.214, "formation_energy_eV_per_atom": -2.282, "structure_is_from": "the Materials Project"}, {"formula": "Rb2Au3", "space_group": "Immm", "share_of_atoms": 0.179, "formation_energy_eV_per_atom": -0.292, "structure_is_from": "the Materials Project"}], "energy_above_that_mixture_meV_per_atom": 73}, "structure": {"cell": {"a": 4.799, "c": 24.282}, "sites": [["Cs", "3a", 0, 0, 0], ["Rb", "3a", 0, 0, 0.4914], ["Au", "3a", 0, 0, 0.2424], ["Cl", "3a", 0, 0, 0.7514]], "relaxed_in": "r²SCAN+rVV10", "before_relaxation": {"source": "a calculated one from the Alexandria database", "space_group": "R3m", "cell": {"a": 4.962, "c": 24.852}, "sites": [["Cs", "3a", 0, 0, 0], ["Rb", "3a", 0, 0, 0.49], ["Au", "3a", 0, 0, 0.242], ["Cl", "3a", 0, 0, 0.7499]]}}, "notes_on_the_results": {"notes": ["The RbCl in the mixture lies 5 meV per atom below its usual form, which is in space group Fm-3m (COD 9009736).", "No moments survive from a start with parallel spins.", "The band gap is indirect, from a point near k = (0.29, 0.36, 1) to the zone-boundary point k = (0, 0, 1.5). The least direct gap lies at the zone-boundary point k = (0.5, 0, 0.5). Here k is in the reciprocal axes of the conventional cell."], "on_the_method": {"known_error": "On compounds with a large volume per atom in our tests, it missed measured formation enthalpies by 0.06 eV per atom and volumes by 1.7% on average. Its competing phases and elements may have used any of our builds. Put on one zero, their energies agreed within 0.13 meV per atom in nine of ten, but about one magnetic run in fifty ended in another state."}}, "run_times": {"relaxation_and_ground_state": ["The learned potential PET-MAD, first guess at the structure, which DFT may not use (4 atoms): 9 s on 4 vCPUs (AMD EPYC).", "Our DFT code, r²SCAN+rVV10 single point, 2 runs (4 atoms): 6 s (32 k-points) and 8 s (64 k-points, spin-polarised) on 4 vCPUs (Intel Xeon).", "Our DFT code, r²SCAN+rVV10 relaxation, 2 runs (4 atoms): 12 s (64 k-points, 6 steps) and 13 s (256 k-points, 2 steps) on 4 vCPUs (Intel Xeon).", "Our DFT code, r²SCAN+rVV10 single point with band energies, 2 runs (4 atoms, 64 k-points): 8 s (bands at 27 k-points) and 17 s (bands at 49 k-points) on 4 vCPUs (Intel Xeon).", "Our DFT code, r²SCAN+rVV10+SOC single point with band energies (4 atoms, 32 k-points, bands at 9 k-points): 11 s on 4 vCPUs (Intel Xeon).", "Together these used 5.6 vCPU-minutes."]}}